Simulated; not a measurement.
{"material": "amorphous Si₀.₅Zr₀.₅O₁.₄₅N₀.₃₆ on GaN", "family": "amorphous insulators on GaN and silicon carbide", "design": {"channel": "GaN", "host": "Zr", "guest": "Si", "share": 0.5, "nitrogen": 0.2}, "what": "one periodic stack of amorphous Si₀.₅Zr₀.₅O₁.₄₅N₀.₃₆ and GaN(0001), with two interfaces", "formula": "Ga120Zr20H18N136O65Si20", "method": "Quenched from the melt with the learned potential PET-MAD, and partly relaxed in r²SCAN with the channel's inner planes held. The barriers use this stack's line-up, HSE06 edges for the channel, and dielectric-dependent PBE0 edges for the vibrating glass. The channel is two mirrored halves, whose backs are capped with hydrogen and face each other across a gap.", "check_against_measurements": {"summary": "Barriers for holes were compared with 18 photoemission values from three groups, mostly of simple oxides on GaN. A change of insulator within one group's values was 0.63 eV off, against 1.03 eV for predicting no change, but among the metal oxides alone it was hardly better than predicting no change. Barriers for electrons failed the same check (1.6 eV off, no better than no change), and oxynitrides, the interface's own dipole and the other properties are unchecked.", "properties": {"barrier for holes": {"bar": "missed, with an error in a change of 0.63 eV, where 0.5 was allowed and predicting no change gives 1.03", "least_change_taken_as_resolved": "0.65 eV"}}, "failed": {"barrier for electrons": "an error in a change of 1.63 eV, against a bar of 0.50 and 1.60 for predicting no change"}}, "known_limit": "Against 12 measured cases on GaN and SiC, ten of this method's conduction edges were within about 0.8 eV, as often high as low. MgO's was about 3 eV too low, and that of an oxide of Al and Ti 1.5 eV too high. So a change in the barrier for electrons between insulators was no better than predicting none.", "caveats": ["By our own rule, a cell is partly crystallised if its cations' strongest Bragg peak is over half a perfect crystal's. Glassy ones have 0.15 to 0.4 of it, and some lie between.", "The hybrid's gaps of these glasses can miss those of real films by about 2 eV either way. Silica's is 9.9 eV against a measured 8.9 (Afanas'ev and Stesmans, 2000), and MgO's barriers on GaN are 2.3 eV for holes and 0.1 for electrons, against a measured 1.2 and 2.8 (Supardan and colleagues, 2019)."], "against_photoemission": "This very pair wasn't compared. In the check's SiO₂ on GaN, the barrier for holes is within 0.1 eV of the median of 2 series of measurements (whose values span 1.2 eV). In the check's ZrO₂ on GaN, the insulator's conduction edge over the channel's valence edge is 0.32 eV below one group's measured value, and the barrier for holes is 0.75 eV above one group's measured value. Nitrogen moves the valence edge, and this design may miss by another amount.", "quench_ps": 13.8, "partly_crystallised": false, "strongest_bragg_peak_of_the_cations": 0.328, "barriers_ev": {"electrons": 1.793, "holes": 0.807}, "r2scan_gap_at_one_k_point_ev": 1.968, "largest_force_left_ev_angstrom": 0.089, "structure_from_learned_potential": {"lattice_angstrom": [[9.567, 5.524, 0.0], [-9.567, 5.524, 0.0], [0.0, 0.0, 45.951]], "sites_fractional": [["Ga", 0.9976, 0.4976, 0.6062], ["Ga", 0.171, 0.8365, 0.6124], ["Ga", 0.0061, 0.997, 0.6144], ["Ga", 0.1666, 0.3351, 0.6103], ["Ga", 0.336, 0.6658, 0.6133], ["Ga", 0.3394, 0.1663, 0.6092], ["Ga", 0.4929, 0.4934, 0.6127], ["Ga", 0.6716, 0.825, 0.6116], ["Ga", 0.5039, 0.9953, 0.6087], ["Ga", 0.6666, 0.3371, 0.6098], ["Ga", 0.8416, 0.6669, 0.6112], ["Ga", 0.837, 0.1641, 0.6091], ["N", 0.1704, 0.6678, 0.5984], ["N", 0.3375, 0.9981, 0.5955], ["N", 0.1692, 0.1666, 0.5984], ["N", 0.3334, 0.5023, 0.5963], ["N", 0.5049, 0.8276, 0.5977], ["N", 0.4998, 0.3342, 0.5957], ["N", 0.6664, 0.6579, 0.5979], ["N", 0.8358, 0.9954, 0.5979], ["N", 0.6695, 0.1673, 0.5978], ["N", 0.8328, 0.5006, 0.5948], ["N", 0.0056, 0.8348, 0.5966], ["N", 0.999, 0.3298, 0.5945], ["Ga", 0.1687, 0.6683, 0.5547], ["Ga", 0.3332, 0.9995, 0.5537], ["Ga", 0.1664, 0.1662, 0.555], ["Ga", 0.3338, 0.5007, 0.5544], ["Ga", 0.5006, 0.8314, 0.5545], ["Ga", 0.4997, 0.3341, 0.5539], ["Ga", 0.6662, 0.6645, 0.555], ["Ga", 0.834, 0.9986, 0.5548], ["Ga", 0.6673, 0.1673, 0.5543], ["Ga", 0.8325, 0.5006, 0.5532], ["Ga", 0.0009, 0.8338, 0.5546], ["Ga", 0.0002, 0.3325, 0.553], ["N", 0.0, 0.5, 0.5401], ["N", 0.1667, 0.8333, 0.5401], ["N", 0.0, 0.0, 0.5401], ["N", 0.1667, 0.3333, 0.5401], ["N", 0.3333, 0.6667, 0.5401], ["N", 0.3333, 0.1667, 0.5401], ["N", 0.5, 0.5, 0.5401], ["N", 0.6667, 0.8333, 0.5401], ["N", 0.5, 0.0, 0.5401], ["N", 0.6667, 0.3333, 0.5401], ["N", 0.8333, 0.6667, 0.5401], ["N", 0.8333, 0.1667, 0.5401], ["Ga", 0.0, 0.5, 0.4976], ["Ga", 0.1667, 0.8333, 0.4976], ["Ga", 0.0, 0.0, 0.4976], ["Ga", 0.1667, 0.3333, 0.4976], ["Ga", 0.3333, 0.6667, 0.4976], ["Ga", 0.3333, 0.1667, 0.4976], ["Ga", 0.5, 0.5, 0.4976], ["Ga", 0.6667, 0.8333, 0.4976], ["Ga", 0.5, 0.0, 0.4976], ["Ga", 0.6667, 0.3333, 0.4976], ["Ga", 0.8333, 0.6667, 0.4976], ["Ga", 0.8333, 0.1667, 0.4976], ["N", 0.1667, 0.6667, 0.4836], ["N", 0.3333, 1.0, 0.4836], ["N", 0.1667, 0.1667, 0.4836], ["N", 0.3333, 0.5, 0.4836], ["N", 0.5, 0.8333, 0.4836], ["N", 0.5, 0.3333, 0.4836], ["N", 0.6667, 0.6667, 0.4836], ["N", 0.8333, 1.0, 0.4836], ["N", 0.6667, 0.1667, 0.4836], ["N", 0.8333, 0.5, 0.4836], ["N", 0.0, 0.8333, 0.4836], ["N", 1.0, 0.3333, 0.4836], ["Ga", 0.1667, 0.6667, 0.441], ["Ga", 0.3333, 1.0, 0.441], ["Ga", 0.1667, 0.1667, 0.441], ["Ga", 0.3333, 0.5, 0.441], ["Ga", 0.5, 0.8333, 0.441], ["Ga", 0.5, 0.3333, 0.441], ["Ga", 0.6667, 0.6667, 0.441], ["Ga", 0.8333, 1.0, 0.441], ["Ga", 0.6667, 0.1667, 0.441], ["Ga", 0.8333, 0.5, 0.441], ["Ga", 0.0, 0.8333, 0.441], ["Ga", 1.0, 0.3333, 0.441], ["N", 0.0, 0.5, 0.4271], ["N", 0.1667, 0.8333, 0.4271], ["N", 0.0, 0.0, 0.4271], ["N", 0.1667, 0.3333, 0.4271], ["N", 0.3333, 0.6667, 0.4271], ["N", 0.3333, 0.1667, 0.4271], ["N", 0.5, 0.5, 0.4271], ["N", 0.6667, 0.8333, 0.4271], ["N", 0.5, 0.0, 0.4271], ["N", 0.6667, 0.3333, 0.4271], ["N", 0.8333, 0.6667, 0.4271], ["N", 0.8333, 0.1667, 0.4271], ["Ga", 0.0, 0.5, 0.3845], ["Ga", 0.1667, 0.8333, 0.3845], ["Ga", 0.0, 0.0, 0.3845], ["Ga", 0.1667, 0.3333, 0.3845], ["Ga", 0.3333, 0.6667, 0.3845], ["Ga", 0.3333, 0.1667, 0.3845], ["Ga", 0.5, 0.5, 0.3845], ["Ga", 0.6667, 0.8333, 0.3845], ["Ga", 0.5, 0.0, 0.3845], ["Ga", 0.6667, 0.3333, 0.3845], ["Ga", 0.8333, 0.6667, 0.3845], ["Ga", 0.8333, 0.1667, 0.3845], ["N", 0.1667, 0.6667, 0.3706], ["N", 0.3333, 1.0, 0.3706], ["N", 0.1667, 0.1667, 0.3706], ["N", 0.3333, 0.5, 0.3706], ["N", 0.5, 0.8333, 0.3706], ["N", 0.5, 0.3333, 0.3706], ["N", 0.6667, 0.6667, 0.3706], ["N", 0.8333, 1.0, 0.3706], ["N", 0.6667, 0.1667, 0.3706], ["N", 0.8333, 0.5, 0.3706], ["N", 0.0, 0.8333, 0.3706], ["N", 1.0, 0.3333, 0.3706], ["H", 0.3333, 1.0, 0.3484], ["H", 0.1667, 0.1667, 0.3484], ["H", 0.3333, 0.5, 0.3484], ["H", 0.5, 0.8333, 0.3484], ["H", 0.6667, 0.6667, 0.3484], ["H", 0.6667, 0.1667, 0.3484], ["H", 0.8333, 0.5, 0.3484], ["H", 0.0, 0.8333, 0.3484], ["H", 1.0, 0.3333, 0.3484], ["Ga", 0.9956, 0.4971, 0.0001], ["Ga", 0.162, 0.834, 0.9994], ["Ga", 0.9946, 0.0023, 0.0018], ["Ga", 0.1655, 0.3423, 0.0022], ["Ga", 0.3308, 0.6723, 0.9985], ["Ga", 0.3262, 0.1681, 0.001], ["Ga", 0.4973, 0.4936, 0.998], ["Ga", 0.6664, 0.8349, 0.9996], ["Ga", 0.5028, 0.0031, 0.0043], ["Ga", 0.6618, 0.3312, 0.9995], ["Ga", 0.83, 0.6605, 0.9997], ["Ga", 0.8335, 0.1719, 0.9984], ["N", 0.1627, 0.6681, 0.0135], ["N", 0.3298, 0.0012, 0.013], ["N", 0.1638, 0.1704, 0.0155], ["N", 0.3385, 0.5079, 0.013], ["N", 0.4985, 0.832, 0.0145], ["N", 0.4947, 0.3317, 0.014], ["N", 0.6624, 0.6632, 0.0122], ["N", 0.8283, 0.0027, 0.0141], ["N", 0.6682, 0.1704, 0.0156], ["N", 0.8294, 0.4948, 0.0145], ["N", 0.995, 0.8327, 0.0132], ["N", 0.9972, 0.3347, 0.0152], ["Ga", 0.1663, 0.6665, 0.0561], ["Ga", 0.3324, 0.0001, 0.0565], ["Ga", 0.1664, 0.1673, 0.0572], ["Ga", 0.335, 0.5016, 0.056], ["Ga", 0.4999, 0.8321, 0.0567], ["Ga", 0.4999, 0.3336, 0.0565], ["Ga", 0.6659, 0.6659, 0.0557], ["Ga", 0.8322, 0.001, 0.0564], ["Ga", 0.6685, 0.1684, 0.057], ["Ga", 0.833, 0.4987, 0.0565], ["Ga", 0.9992, 0.8329, 0.0562], ["Ga", 0.9989, 0.333, 0.0569], ["N", 0.0, 0.5, 0.0704], ["N", 0.1667, 0.8333, 0.0704], ["N", 0.0, 0.0, 0.0704], ["N", 0.1667, 0.3333, 0.0704], ["N", 0.3333, 0.6667, 0.0704], ["N", 0.3333, 0.1667, 0.0704], ["N", 0.5, 0.5, 0.0704], ["N", 0.6667, 0.8333, 0.0704], ["N", 0.5, 0.0, 0.0704], ["N", 0.6667, 0.3333, 0.0704], ["N", 0.8333, 0.6667, 0.0704], ["N", 0.8333, 0.1667, 0.0704], ["Ga", 0.0, 0.5, 0.113], ["Ga", 0.1667, 0.8333, 0.113], ["Ga", 0.0, 0.0, 0.113], ["Ga", 0.1667, 0.3333, 0.113], ["Ga", 0.3333, 0.6667, 0.113], ["Ga", 0.3333, 0.1667, 0.113], ["Ga", 0.5, 0.5, 0.113], ["Ga", 0.6667, 0.8333, 0.113], ["Ga", 0.5, 0.0, 0.113], ["Ga", 0.6667, 0.3333, 0.113], ["Ga", 0.8333, 0.6667, 0.113], ["Ga", 0.8333, 0.1667, 0.113], ["N", 0.1667, 0.6667, 0.127], ["N", 0.3333, 1.0, 0.127], ["N", 0.1667, 0.1667, 0.127], ["N", 0.3333, 0.5, 0.127], ["N", 0.5, 0.8333, 0.127], ["N", 0.5, 0.3333, 0.127], ["N", 0.6667, 0.6667, 0.127], ["N", 0.8333, 1.0, 0.127], ["N", 0.6667, 0.1667, 0.127], ["N", 0.8333, 0.5, 0.127], ["N", 0.0, 0.8333, 0.127], ["N", 1.0, 0.3333, 0.127], ["Ga", 0.1667, 0.6667, 0.1696], ["Ga", 0.3333, 1.0, 0.1696], ["Ga", 0.1667, 0.1667, 0.1696], ["Ga", 0.3333, 0.5, 0.1696], ["Ga", 0.5, 0.8333, 0.1696], ["Ga", 0.5, 0.3333, 0.1696], ["Ga", 0.6667, 0.6667, 0.1696], ["Ga", 0.8333, 1.0, 0.1696], ["Ga", 0.6667, 0.1667, 0.1696], ["Ga", 0.8333, 0.5, 0.1696], ["Ga", 0.0, 0.8333, 0.1696], ["Ga", 1.0, 0.3333, 0.1696], ["N", 0.0, 0.5, 0.1835], ["N", 0.1667, 0.8333, 0.1835], ["N", 0.0, 0.0, 0.1835], ["N", 0.1667, 0.3333, 0.1835], ["N", 0.3333, 0.6667, 0.1835], ["N", 0.3333, 0.1667, 0.1835], ["N", 0.5, 0.5, 0.1835], ["N", 0.6667, 0.8333, 0.1835], ["N", 0.5, 0.0, 0.1835], ["N", 0.6667, 0.3333, 0.1835], ["N", 0.8333, 0.6667, 0.1835], ["N", 0.8333, 0.1667, 0.1835], ["Ga", 0.0, 0.5, 0.2261], ["Ga", 0.1667, 0.8333, 0.2261], ["Ga", 0.0, 0.0, 0.2261], ["Ga", 0.1667, 0.3333, 0.2261], ["Ga", 0.3333, 0.6667, 0.2261], ["Ga", 0.3333, 0.1667, 0.2261], ["Ga", 0.5, 0.5, 0.2261], ["Ga", 0.6667, 0.8333, 0.2261], ["Ga", 0.5, 0.0, 0.2261], ["Ga", 0.6667, 0.3333, 0.2261], ["Ga", 0.8333, 0.6667, 0.2261], ["Ga", 0.8333, 0.1667, 0.2261], ["N", 0.1667, 0.6667, 0.24], ["N", 0.3333, 1.0, 0.24], ["N", 0.1667, 0.1667, 0.24], ["N", 0.3333, 0.5, 0.24], ["N", 0.5, 0.8333, 0.24], ["N", 0.5, 0.3333, 0.24], ["N", 0.6667, 0.6667, 0.24], ["N", 0.8333, 1.0, 0.24], ["N", 0.6667, 0.1667, 0.24], ["N", 0.8333, 0.5, 0.24], ["N", 0.0, 0.8333, 0.24], ["N", 1.0, 0.3333, 0.24], ["H", 0.3333, 1.0, 0.2622], ["H", 0.1667, 0.1667, 0.2622], ["H", 0.3333, 0.5, 0.2622], ["H", 0.5, 0.8333, 0.2622], ["H", 0.6667, 0.6667, 0.2622], ["H", 0.6667, 0.1667, 0.2622], ["H", 0.8333, 0.5, 0.2622], ["H", 0.0, 0.8333, 0.2622], ["H", 1.0, 0.3333, 0.2622], ["O", 0.8774, 0.1816, 0.6503], ["O", 0.9447, 0.7618, 0.7982], ["O", 0.157, 0.8385, 0.9582], ["Si", 0.9891, 0.3434, 0.6604], ["N", 0.3359, 0.9014, 0.9088], ["N", 0.5222, 0.7157, 0.9164], ["Zr", 0.6298, 0.6321, 0.7265], ["Si", 0.6607, 0.1661, 0.9485], ["N", 0.897, 0.9364, 0.8487], ["Zr", 0.4826, 0.8541, 0.6921], ["Zr", 0.047, 0.8404, 0.6811], ["N", 0.1651, 0.3451, 0.9612], ["Si", 0.1345, 0.1842, 0.9517], ["Si", 0.6021, 0.7971, 0.7871], ["N", 0.3272, 0.694, 0.9571], ["O", 0.7073, 0.9391, 0.7698], ["O", 0.4973, 0.4288, 0.8482], ["Si", 0.8056, 0.6006, 0.9276], ["Zr", 0.13, 0.5592, 0.7135], ["Zr", 0.9586, 0.0507, 0.8876], ["N", 0.4308, 0.4543, 0.6526], ["O", 0.6706, 0.3182, 0.7043], ["O", 0.4047, 0.3401, 0.7851], ["Si", 0.7797, 0.6591, 0.793], ["O", 0.6364, 0.0601, 0.8579], ["Si", 0.5503, 0.9037, 0.8433], ["O", 0.7861, 0.9527, 0.9093], ["N", 0.5076, 0.8422, 0.8086], ["O", 0.9558, 0.3764, 0.6935], ["O", 0.0956, 0.9841, 0.9016], ["O", 0.9966, 0.6341, 0.6999], ["Zr", 0.2371, 0.0014, 0.9278], ["O", 0.3749, 0.4255, 0.8994], ["Si", 0.3894, 0.2849, 0.7519], ["O", 0.2885, 0.7573, 0.713], ["O", 0.3945, 0.158, 0.6481], ["O", 0.3002, 0.8783, 0.7835], ["O", 0.4884, 0.4214, 0.7321], ["O", 0.9445, 0.4512, 0.645], ["O", 0.4807, 0.9649, 0.6491], ["O", 0.7273, 0.3828, 0.8559], ["O", 0.1534, 0.5242, 0.754], ["O", 0.1674, 0.5142, 0.9133], ["O", 0.0186, 0.4999, 0.9596], ["O", 0.6645, 0.4591, 0.916], ["Zr", 0.4786, 0.0769, 0.8822], ["Zr", 0.668, 0.1487, 0.7218], ["Si", 0.3406, 0.8176, 0.811], ["N", 0.2536, 0.4578, 0.7025], ["O", 0.3887, 0.8847, 0.8463], ["O", 0.7349, 0.6465, 0.8589], ["Zr", 0.9991, 0.3261, 0.9304], ["O", 0.7998, 0.1661, 0.8109], ["Si", 0.3072, 0.492, 0.6655], ["O", 0.6746, 0.8439, 0.9595], ["N", 0.8669, 0.6787, 0.6524], ["O", 0.3073, 0.5287, 0.8542], ["O", 0.4324, 0.2027, 0.9143], ["O", 0.2953, 0.232, 0.6944], ["O", 0.807, 0.1939, 0.7533], ["O", 0.5122, 0.9647, 0.735], ["Si", 0.3548, 0.4182, 0.8652], ["Zr", 0.3415, 0.2213, 0.8233], ["O", 0.8129, 0.6029, 0.9625], ["O", 0.1423, 0.9127, 0.7198], ["Zr", 0.8344, 0.272, 0.8487], ["O", 0.7108, 0.5109, 0.8106], ["N", 0.8262, 0.2094, 0.9577], ["O", 0.613, 0.8122, 0.858], ["O", 0.4978, 0.6603, 0.7666], ["Si", 0.3647, 0.0076, 0.6613], ["O", 0.9496, 0.6198, 0.9139], ["Zr", 0.4944, 0.3433, 0.6784], ["O", 0.0915, 0.2025, 0.9182], ["Zr", 0.3122, 0.9396, 0.7395], ["N", 0.1493, 0.3796, 0.6495], ["N", 0.6082, 0.2799, 0.9601], ["O", 0.7502, 0.6406, 0.7589], ["Zr", 0.8218, 0.4835, 0.6785], ["N", 0.7077, 0.7559, 0.808], ["O", 0.5437, 0.0146, 0.9648], ["Si", 0.6714, 0.4881, 0.8453], ["O", 0.2683, 0.1575, 0.9595], ["O", 0.692, 0.0273, 0.693], ["O", 0.5404, 0.7311, 0.7083], ["O", 0.2329, 0.2784, 0.745], ["O", 0.0283, 0.4191, 0.8392], ["Zr", 0.2999, 0.4821, 0.7643], ["O", 0.4391, 0.1558, 0.8477], ["Si", 0.7486, 0.7104, 0.6696], ["Zr", 0.4742, 0.8591, 0.9333], ["O", 0.9607, 0.0926, 0.784], ["O", 0.3512, 0.6565, 0.656], ["O", 0.0037, 0.0393, 0.9628], ["O", 0.786, 0.7313, 0.9192], ["O", 0.2203, 0.6585, 0.8177], ["O", 0.4766, 0.4406, 0.9551], ["Si", 0.536, 0.3436, 0.9361], ["O", 0.2368, 0.2642, 0.8534], ["O", 0.6893, 0.8038, 0.6526], ["O", 0.6214, 0.1098, 0.915], ["O", 0.4142, 0.0304, 0.6951], ["N", 0.2039, 0.8742, 0.6531], ["Zr", 0.8821, 0.0223, 0.6804], ["O", 0.6586, 0.3689, 0.6488], ["O", 0.4035, 0.15, 0.749], ["N", 0.0034, 0.9852, 0.6553], ["O", 0.2265, 0.4331, 0.8031], ["O", 0.0294, 0.1713, 0.7052], ["N", 0.665, 0.5557, 0.6889], ["Si", 0.6949, 0.8033, 0.9262], ["Zr", 0.9849, 0.955, 0.8078], ["Si", 0.8207, 0.1036, 0.7798], ["O", 0.916, 0.2286, 0.8853], ["Si", 0.7381, 0.7869, 0.8454], ["O", 0.8268, 0.8191, 0.6986], ["Zr", 0.3544, 0.5308, 0.9323], ["Si", 0.1897, 0.5078, 0.8297], ["O", 0.1858, 0.0479, 0.8103], ["Zr", 0.1309, 0.6605, 0.9332], ["Si", 0.1943, 0.2801, 0.7089]]}, "structure_after_r2scan": {"lattice_angstrom": [[9.567, 5.524, 0.0], [-9.567, 5.524, 0.0], [0.0, 0.0, 45.951]], "sites_fractional": [["Ga", 0.9977, 0.4974, 0.6063], ["Ga", 0.1711, 0.8372, 0.6123], ["Ga", 0.0058, 0.9974, 0.6145], ["Ga", 0.1668, 0.3355, 0.6103], ["Ga", 0.3361, 0.6657, 0.6133], ["Ga", 0.3396, 0.1663, 0.6091], ["Ga", 0.4927, 0.4937, 0.6126], ["Ga", 0.6713, 0.8249, 0.6115], ["Ga", 0.5036, 0.9951, 0.6086], ["Ga", 0.6669, 0.3374, 0.6096], ["Ga", 0.8417, 0.6673, 0.6111], ["Ga", 0.8371, 0.1644, 0.6091], ["N", 0.1705, 0.6678, 0.5985], ["N", 0.338, 0.9984, 0.5954], ["N", 0.1698, 0.167, 0.5984], ["N", 0.3332, 0.5024, 0.5963], ["N", 0.5048, 0.8276, 0.5976], ["N", 0.5, 0.3344, 0.5956], ["N", 0.6668, 0.6584, 0.5977], ["N", 0.8356, 0.9956, 0.5979], ["N", 0.6696, 0.1673, 0.5977], ["N", 0.8334, 0.5009, 0.5948], ["N", 0.0058, 0.8352, 0.5966], ["N", 0.9991, 0.3299, 0.5945], ["Ga", 0.1687, 0.6683, 0.5548], ["Ga", 0.3331, 0.9995, 0.5537], ["Ga", 0.1664, 0.1662, 0.555], ["Ga", 0.3337, 0.5008, 0.5544], ["Ga", 0.5005, 0.8313, 0.5545], ["Ga", 0.4998, 0.3343, 0.5539], ["Ga", 0.6663, 0.6646, 0.555], ["Ga", 0.834, 0.9986, 0.5549], ["Ga", 0.6673, 0.1673, 0.5543], ["Ga", 0.8326, 0.5008, 0.5532], ["Ga", 0.0009, 0.834, 0.5547], ["Ga", 0.0003, 0.3326, 0.553], ["N", 0.0, 0.5, 0.5401], ["N", 0.1667, 0.8333, 0.5401], ["N", 0.0, 0.0, 0.5401], ["N", 0.1667, 0.3333, 0.5401], ["N", 0.3333, 0.6667, 0.5401], ["N", 0.3333, 0.1667, 0.5401], ["N", 0.5, 0.5, 0.5401], ["N", 0.6667, 0.8333, 0.5401], ["N", 0.5, 0.0, 0.5401], ["N", 0.6667, 0.3333, 0.5401], ["N", 0.8333, 0.6667, 0.5401], ["N", 0.8333, 0.1667, 0.5401], ["Ga", 0.0, 0.5, 0.4976], ["Ga", 0.1667, 0.8333, 0.4976], ["Ga", 0.0, 0.0, 0.4976], ["Ga", 0.1667, 0.3333, 0.4976], ["Ga", 0.3333, 0.6667, 0.4976], ["Ga", 0.3333, 0.1667, 0.4976], ["Ga", 0.5, 0.5, 0.4976], ["Ga", 0.6667, 0.8333, 0.4976], ["Ga", 0.5, 0.0, 0.4976], ["Ga", 0.6667, 0.3333, 0.4976], ["Ga", 0.8333, 0.6667, 0.4976], ["Ga", 0.8333, 0.1667, 0.4976], ["N", 0.1667, 0.6667, 0.4836], ["N", 0.3333, 1.0, 0.4836], ["N", 0.1667, 0.1667, 0.4836], ["N", 0.3333, 0.5, 0.4836], ["N", 0.5, 0.8333, 0.4836], ["N", 0.5, 0.3333, 0.4836], ["N", 0.6667, 0.6667, 0.4836], ["N", 0.8333, 1.0, 0.4836], ["N", 0.6667, 0.1667, 0.4836], ["N", 0.8333, 0.5, 0.4836], ["N", 0.0, 0.8333, 0.4836], ["N", 1.0, 0.3333, 0.4836], ["Ga", 0.1667, 0.6667, 0.441], ["Ga", 0.3333, 1.0, 0.441], ["Ga", 0.1667, 0.1667, 0.441], ["Ga", 0.3333, 0.5, 0.441], ["Ga", 0.5, 0.8333, 0.441], ["Ga", 0.5, 0.3333, 0.441], ["Ga", 0.6667, 0.6667, 0.441], ["Ga", 0.8333, 1.0, 0.441], ["Ga", 0.6667, 0.1667, 0.441], ["Ga", 0.8333, 0.5, 0.441], ["Ga", 0.0, 0.8333, 0.441], ["Ga", 1.0, 0.3333, 0.441], ["N", 0.0, 0.5, 0.4271], ["N", 0.1667, 0.8333, 0.4271], ["N", 0.0, 0.0, 0.4271], ["N", 0.1667, 0.3333, 0.4271], ["N", 0.3333, 0.6667, 0.4271], ["N", 0.3333, 0.1667, 0.4271], ["N", 0.5, 0.5, 0.4271], ["N", 0.6667, 0.8333, 0.4271], ["N", 0.5, 0.0, 0.4271], ["N", 0.6667, 0.3333, 0.4271], ["N", 0.8333, 0.6667, 0.4271], ["N", 0.8333, 0.1667, 0.4271], ["Ga", 0.0, 0.5, 0.3845], ["Ga", 0.1667, 0.8333, 0.3845], ["Ga", 0.0, 0.0, 0.3845], ["Ga", 0.1667, 0.3333, 0.3845], ["Ga", 0.3333, 0.6667, 0.3845], ["Ga", 0.3333, 0.1667, 0.3845], ["Ga", 0.5, 0.5, 0.3845], ["Ga", 0.6667, 0.8333, 0.3845], ["Ga", 0.5, 0.0, 0.3845], ["Ga", 0.6667, 0.3333, 0.3845], ["Ga", 0.8333, 0.6667, 0.3845], ["Ga", 0.8333, 0.1667, 0.3845], ["N", 0.1667, 0.6667, 0.3706], ["N", 0.3333, 1.0, 0.3706], ["N", 0.1667, 0.1667, 0.3706], ["N", 0.3333, 0.5, 0.3706], ["N", 0.5, 0.8333, 0.3706], ["N", 0.5, 0.3333, 0.3706], ["N", 0.6667, 0.6667, 0.3706], ["N", 0.8333, 1.0, 0.3706], ["N", 0.6667, 0.1667, 0.3706], ["N", 0.8333, 0.5, 0.3706], ["N", 0.0, 0.8333, 0.3706], ["N", 1.0, 0.3333, 0.3706], ["H", 0.3333, 1.0, 0.3484], ["H", 0.1667, 0.1667, 0.3484], ["H", 0.3333, 0.5, 0.3484], ["H", 0.5, 0.8333, 0.3484], ["H", 0.6667, 0.6667, 0.3484], ["H", 0.6667, 0.1667, 0.3484], ["H", 0.8333, 0.5, 0.3484], ["H", 0.0, 0.8333, 0.3484], ["H", 1.0, 0.3333, 0.3484], ["Ga", 0.9961, 0.4978, 0.9997], ["Ga", 0.1618, 0.8335, 0.9993], ["Ga", 0.9951, 0.0027, 0.0016], ["Ga", 0.1655, 0.3423, 0.0019], ["Ga", 0.3309, 0.6726, 0.9983], ["Ga", 0.3262, 0.168, 0.0008], ["Ga", 0.4979, 0.4938, 0.998], ["Ga", 0.667, 0.8353, 0.9995], ["Ga", 0.5037, 0.0038, 0.0042], ["Ga", 0.6617, 0.3313, 0.9993], ["Ga", 0.8302, 0.6606, 0.9997], ["Ga", 0.8337, 0.1732, 0.9982], ["N", 0.163, 0.6683, 0.0135], ["N", 0.3303, 0.0014, 0.0128], ["N", 0.1642, 0.1706, 0.0154], ["N", 0.3388, 0.5078, 0.0128], ["N", 0.4992, 0.8327, 0.0143], ["N", 0.4947, 0.3317, 0.0139], ["N", 0.6631, 0.6639, 0.0122], ["N", 0.8289, 0.0034, 0.0139], ["N", 0.6686, 0.1711, 0.0156], ["N", 0.8299, 0.4952, 0.0143], ["N", 0.9952, 0.833, 0.0131], ["N", 0.9977, 0.3355, 0.015], ["Ga", 0.1661, 0.6664, 0.056], ["Ga", 0.3324, 0.0001, 0.0564], ["Ga", 0.1664, 0.1674, 0.0571], ["Ga", 0.3351, 0.5018, 0.0559], ["Ga", 0.4999, 0.8321, 0.0566], ["Ga", 0.4999, 0.3336, 0.0564], ["Ga", 0.6659, 0.666, 0.0556], ["Ga", 0.8323, 0.0012, 0.0562], ["Ga", 0.6686, 0.1686, 0.057], ["Ga", 0.8331, 0.4987, 0.0564], ["Ga", 0.9991, 0.8329, 0.0561], ["Ga", 0.9989, 0.3332, 0.0567], ["N", 0.0, 0.5, 0.0704], ["N", 0.1667, 0.8333, 0.0704], ["N", 0.0, 0.0, 0.0704], ["N", 0.1667, 0.3333, 0.0704], ["N", 0.3333, 0.6667, 0.0704], ["N", 0.3333, 0.1667, 0.0704], ["N", 0.5, 0.5, 0.0704], ["N", 0.6667, 0.8333, 0.0704], ["N", 0.5, 0.0, 0.0704], ["N", 0.6667, 0.3333, 0.0704], ["N", 0.8333, 0.6667, 0.0704], ["N", 0.8333, 0.1667, 0.0704], ["Ga", 0.0, 0.5, 0.113], ["Ga", 0.1667, 0.8333, 0.113], ["Ga", 0.0, 0.0, 0.113], ["Ga", 0.1667, 0.3333, 0.113], ["Ga", 0.3333, 0.6667, 0.113], ["Ga", 0.3333, 0.1667, 0.113], ["Ga", 0.5, 0.5, 0.113], ["Ga", 0.6667, 0.8333, 0.113], ["Ga", 0.5, 0.0, 0.113], ["Ga", 0.6667, 0.3333, 0.113], ["Ga", 0.8333, 0.6667, 0.113], ["Ga", 0.8333, 0.1667, 0.113], ["N", 0.1667, 0.6667, 0.127], ["N", 0.3333, 1.0, 0.127], ["N", 0.1667, 0.1667, 0.127], ["N", 0.3333, 0.5, 0.127], ["N", 0.5, 0.8333, 0.127], ["N", 0.5, 0.3333, 0.127], ["N", 0.6667, 0.6667, 0.127], ["N", 0.8333, 1.0, 0.127], ["N", 0.6667, 0.1667, 0.127], ["N", 0.8333, 0.5, 0.127], ["N", 0.0, 0.8333, 0.127], ["N", 1.0, 0.3333, 0.127], ["Ga", 0.1667, 0.6667, 0.1696], ["Ga", 0.3333, 1.0, 0.1696], ["Ga", 0.1667, 0.1667, 0.1696], ["Ga", 0.3333, 0.5, 0.1696], ["Ga", 0.5, 0.8333, 0.1696], ["Ga", 0.5, 0.3333, 0.1696], ["Ga", 0.6667, 0.6667, 0.1696], ["Ga", 0.8333, 1.0, 0.1696], ["Ga", 0.6667, 0.1667, 0.1696], ["Ga", 0.8333, 0.5, 0.1696], ["Ga", 0.0, 0.8333, 0.1696], ["Ga", 1.0, 0.3333, 0.1696], ["N", 0.0, 0.5, 0.1835], ["N", 0.1667, 0.8333, 0.1835], ["N", 0.0, 0.0, 0.1835], ["N", 0.1667, 0.3333, 0.1835], ["N", 0.3333, 0.6667, 0.1835], ["N", 0.3333, 0.1667, 0.1835], ["N", 0.5, 0.5, 0.1835], ["N", 0.6667, 0.8333, 0.1835], ["N", 0.5, 0.0, 0.1835], ["N", 0.6667, 0.3333, 0.1835], ["N", 0.8333, 0.6667, 0.1835], ["N", 0.8333, 0.1667, 0.1835], ["Ga", 0.0, 0.5, 0.2261], ["Ga", 0.1667, 0.8333, 0.2261], ["Ga", 0.0, 0.0, 0.2261], ["Ga", 0.1667, 0.3333, 0.2261], ["Ga", 0.3333, 0.6667, 0.2261], ["Ga", 0.3333, 0.1667, 0.2261], ["Ga", 0.5, 0.5, 0.2261], ["Ga", 0.6667, 0.8333, 0.2261], ["Ga", 0.5, 0.0, 0.2261], ["Ga", 0.6667, 0.3333, 0.2261], ["Ga", 0.8333, 0.6667, 0.2261], ["Ga", 0.8333, 0.1667, 0.2261], ["N", 0.1667, 0.6667, 0.24], ["N", 0.3333, 1.0, 0.24], ["N", 0.1667, 0.1667, 0.24], ["N", 0.3333, 0.5, 0.24], ["N", 0.5, 0.8333, 0.24], ["N", 0.5, 0.3333, 0.24], ["N", 0.6667, 0.6667, 0.24], ["N", 0.8333, 1.0, 0.24], ["N", 0.6667, 0.1667, 0.24], ["N", 0.8333, 0.5, 0.24], ["N", 0.0, 0.8333, 0.24], ["N", 1.0, 0.3333, 0.24], ["H", 0.3333, 1.0, 0.2622], ["H", 0.1667, 0.1667, 0.2622], ["H", 0.3333, 0.5, 0.2622], ["H", 0.5, 0.8333, 0.2622], ["H", 0.6667, 0.6667, 0.2622], ["H", 0.6667, 0.1667, 0.2622], ["H", 0.8333, 0.5, 0.2622], ["H", 0.0, 0.8333, 0.2622], ["H", 1.0, 0.3333, 0.2622], ["O", 0.8775, 0.1815, 0.6503], ["O", 0.9471, 0.7651, 0.7984], ["O", 0.1555, 0.8365, 0.9583], ["Si", 0.9891, 0.3434, 0.6606], ["N", 0.3348, 0.8987, 0.9094], ["N", 0.5221, 0.7142, 0.9161], ["Zr", 0.6322, 0.634, 0.7265], ["Si", 0.6618, 0.1662, 0.9482], ["N", 0.8979, 0.939, 0.8485], ["Zr", 0.4836, 0.8533, 0.6916], ["Zr", 0.0477, 0.8411, 0.6811], ["N", 0.1649, 0.3442, 0.9609], ["Si", 0.1352, 0.1839, 0.9514], ["Si", 0.6027, 0.7984, 0.787], ["N", 0.3278, 0.6924, 0.9569], ["O", 0.7074, 0.9396, 0.7693], ["O", 0.4997, 0.431, 0.8476], ["Si", 0.8051, 0.5996, 0.9277], ["Zr", 0.1313, 0.5608, 0.7133], ["Zr", 0.9586, 0.0486, 0.8878], ["N", 0.4317, 0.455, 0.6523], ["O", 0.6678, 0.3186, 0.7037], ["O", 0.4097, 0.3382, 0.7853], ["Si", 0.7823, 0.6622, 0.7928], ["O", 0.6359, 0.0597, 0.8579], ["Si", 0.5506, 0.9034, 0.8432], ["O", 0.7854, 0.9514, 0.9093], ["N", 0.5082, 0.8435, 0.8084], ["O", 0.9568, 0.376, 0.6936], ["O", 0.0961, 0.9826, 0.9016], ["O", 0.9973, 0.6342, 0.6995], ["Zr", 0.2366, 0.9995, 0.928], ["O", 0.3753, 0.4249, 0.8987], ["Si", 0.3929, 0.2857, 0.752], ["O", 0.289, 0.7581, 0.7125], ["O", 0.395, 0.1577, 0.6478], ["O", 0.3004, 0.8795, 0.7837], ["O", 0.4894, 0.4251, 0.7328], ["O", 0.9442, 0.4508, 0.645], ["O", 0.4791, 0.9633, 0.6489], ["O", 0.7292, 0.3843, 0.8553], ["O", 0.1583, 0.5276, 0.7535], ["O", 0.1684, 0.5142, 0.9131], ["O", 0.0202, 0.5011, 0.9593], ["O", 0.6649, 0.458, 0.9159], ["Zr", 0.4777, 0.0735, 0.8824], ["Zr", 0.6632, 0.1483, 0.7218], ["Si", 0.3407, 0.8172, 0.8112], ["N", 0.255, 0.4574, 0.7026], ["O", 0.3885, 0.8824, 0.8467], ["O", 0.7376, 0.6486, 0.8584], ["Zr", 0.9996, 0.3257, 0.9299], ["O", 0.7965, 0.1633, 0.8106], ["Si", 0.3081, 0.4918, 0.6656], ["O", 0.6718, 0.8409, 0.9594], ["N", 0.8665, 0.6786, 0.6523], ["O", 0.3084, 0.5292, 0.8535], ["O", 0.4319, 0.2022, 0.9143], ["O", 0.2976, 0.2331, 0.6942], ["O", 0.8047, 0.194, 0.753], ["O", 0.5107, 0.9629, 0.735], ["Si", 0.3565, 0.4191, 0.8645], ["Zr", 0.3438, 0.2205, 0.8232], ["O", 0.8106, 0.601, 0.9625], ["O", 0.1435, 0.9133, 0.7196], ["Zr", 0.8341, 0.2704, 0.8485], ["O", 0.7134, 0.5135, 0.8101], ["N", 0.8273, 0.2096, 0.9574], ["O", 0.6135, 0.8119, 0.8576], ["O", 0.5, 0.6619, 0.7663], ["Si", 0.3647, 0.0076, 0.6613], ["O", 0.9488, 0.6184, 0.9139], ["Zr", 0.4956, 0.3429, 0.6779], ["O", 0.0932, 0.2029, 0.9179], ["Zr", 0.3129, 0.9392, 0.7396], ["N", 0.1495, 0.3805, 0.6495], ["N", 0.6073, 0.2784, 0.96], ["O", 0.7545, 0.644, 0.7586], ["Zr", 0.8211, 0.4836, 0.6784], ["N", 0.7093, 0.758, 0.8076], ["O", 0.5461, 0.0149, 0.9648], ["Si", 0.674, 0.4903, 0.8448], ["O", 0.2687, 0.1568, 0.9595], ["O", 0.6905, 0.0284, 0.693], ["O", 0.5415, 0.7311, 0.7078], ["O", 0.2356, 0.2774, 0.7451], ["O", 0.0288, 0.4156, 0.8384], ["Zr", 0.303, 0.4833, 0.7636], ["O", 0.4382, 0.1538, 0.8483], ["Si", 0.7486, 0.711, 0.6695], ["Zr", 0.4746, 0.8563, 0.9341], ["O", 0.9608, 0.0947, 0.7833], ["O", 0.3516, 0.6566, 0.656], ["O", 0.0046, 0.039, 0.9625], ["O", 0.7867, 0.7309, 0.9191], ["O", 0.2205, 0.6575, 0.8173], ["O", 0.4759, 0.439, 0.9547], ["Si", 0.5356, 0.3422, 0.9359], ["O", 0.2384, 0.2654, 0.8527], ["O", 0.689, 0.8038, 0.6524], ["O", 0.6239, 0.1126, 0.9146], ["O", 0.4154, 0.0307, 0.695], ["N", 0.2032, 0.8754, 0.653], ["Zr", 0.8819, 0.0237, 0.6808], ["O", 0.6589, 0.3692, 0.6485], ["O", 0.4088, 0.1518, 0.7479], ["N", 0.0019, 0.9865, 0.6553], ["O", 0.2291, 0.433, 0.8023], ["O", 0.0311, 0.1714, 0.7055], ["N", 0.6653, 0.5565, 0.6888], ["Si", 0.6945, 0.8019, 0.926], ["Zr", 0.9872, 0.9586, 0.8074], ["Si", 0.8197, 0.1039, 0.7794], ["O", 0.9168, 0.2295, 0.8855], ["Si", 0.7395, 0.7885, 0.845], ["O", 0.8273, 0.8195, 0.6984], ["Zr", 0.3557, 0.5291, 0.9317], ["Si", 0.1905, 0.5064, 0.8289], ["O", 0.1882, 0.0506, 0.8089], ["Zr", 0.1316, 0.6609, 0.9323], ["Si", 0.1963, 0.2798, 0.709]]}, "definitions": "The barrier for holes is the channel's valence edge less the insulator's, and that for electrons is the insulator's conduction edge less the channel's. By our own rule, the glass's valence edge passes over one filled level for every 20 anions, which in oxides usually puts it 0.2 to 0.7 eV under the highest, and with nitrogen can put it further. Its conduction edge passes over up to as many empty levels that are spread over fewer than ten atoms.", "run_times": ["r²SCAN and HSE06 on the channel's crystal (4 atoms): 11 s on 16 vCPUs (Intel Xeon).", "melt, quench and vibrations of the glass with PET-MAD, 6 runs (107 atoms): 1,983 to 2,077 s each on 4 vCPUs (AMD EPYC).", "r²SCAN relaxation of the glass in the DFT code, 6 runs (107 atoms): 164 to 730 s each on 16 vCPUs (AMD EPYC, Intel Xeon).", "levels of the glass in the DFT code, once with HSE06 and twice with dielectric-dependent PBE0, 6 runs (107 atoms): 337 to 569 s each on 16 vCPUs (Intel Xeon).", "melt and quench of the insulator on the channel with PET-MAD, 10 runs (289 atoms): 852 to 2,166 s each on 16 vCPUs (AMD EPYC, Intel Xeon).", "r²SCAN relaxation of the stack in the DFT code, 10 runs (379 atoms): 428 to 929 s each on 16 vCPUs (Intel Xeon)."]}